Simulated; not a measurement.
{"defect": "a vacancy of O", "place": "2.2 Å from the electrode's outer plane at interface 1", "stack": "amorphous SiO₂ between TaN(001) electrodes with 4.0 more O per nm²", "series": ["A vacancy of O, in a stack of amorphous SiO₂ between TaN(001) electrodes with 4.0 more O per nm², by its depth", "A vacancy of O at the interface, for amorphous SiO₂ between electrodes, by the electrode"], "model": "The clean cell has 281 atoms and an area of 126 Å², with sides of 11.2 and 11.2 Å. It repeats the electrode and the oxide with no vacuum, so it's a shorted capacitor with two interfaces, whose outer planes of metal are 19.9 Å apart. The electrode is 5 atomic planes of stoichiometric rock-salt TaN(001). It has r²SCAN's lattice. The oxide has 5 O atoms beyond its formula for each interface. The learned potential PET-MAD melted the oxide and cooled it over 19 ps to its bulk's density, with springs that kept the electrode whole, the silica fully bonded and the layers from mixing. r²SCAN took the lowest of 3 such stacks, tried 28 local disturbances on it (none of the last round lowered it by over 0.06 eV), and relaxed its atoms and period. It is one model, and a real interface has many structures. A barrier comes from a straight line through the oxide's inner potentials, extended towards the metal, though in a glass they can bend. ", "method": "Plane-wave PAW DFT, with waves that fade out about a cutoff of 510 eV and end at 561, a shifted 2×2×1 k-mesh and 0.2 eV of Gaussian smearing, extrapolated to none. The meta-GGA r²SCAN relaxed all the atoms. The screened hybrid HSE06, the meta-GGA LAK and the GGA PBEsol are single points on its structures. Each functional's last run had a search for lower electronic states, and a free spin unless a note says otherwise. A hybrid gives the oxide the widest gap of these, and is the least suited to the metal. The learned potential PET-MAD relaxed 12 starts at this site. r²SCAN relaxed 3 of the resulting forms. Before r²SCAN's lowest form was chosen, another learned potential relaxed 64 distortions of the best so far, which gave no new form to try. The lattice is the clean stack's. Every formation energy includes r²SCAN's step to a 4×4×1 mesh, which is +0.00 eV. The oxide's band edges are its bulk's in the same functional, lined up by the potential at its inner atoms. A glass's lie in the tails of its bands. The cell is neutral, so any charge on the defect comes from the electrodes, whose Fermi level sets it. Every value is for this cell's 8.0 × 10¹³ defects per cm², with no correction to a lone defect. Inside the oxide that density favours smaller charges, lowers a positive defect's levels and raises a negative one's. No value has vibrations or temperature.", "known_errors": "Against 10 measured barriers for electrons, in stacks with stoichiometric interfaces, HSE06 was 1.34 eV off on average (42% of their size), mostly too low. That failed our check, as it did no better between like cases than predicting no change. Against 8 measured barriers for electrons, in stacks with oxidised interfaces, HSE06 was 0.80 eV off on average (25% of their size), mostly too low. That failed our check, as it did no better between like cases than predicting no change. A defect's shift of the barrier had the measured sign in 9 of 9 cases in HSE06, as a median over sites, though 7 of those medians were under 0.1 eV. No formation energy or size of a shift was checked. Where this model's barriers differ from a real gate's, a defect inside the oxide can take another charge there, and its energy differs by about its charge times that. In r²SCAN, doubling the cell's area (at one k-point) lowered the formation energies of charged defects inside the oxide by 0.07 to 0.21 eV in HfO₂ (four cases, averaging 3.5% of their mean size) and by 0.4 to 0.5 eV in SiO₂ (three, 23%). It moved two in amorphous Al₂O₃ by −0.1 and +0.7 eV, the second of which had rebuilt the small cell's glass, and two at an interface by up to 0.06 eV. A harder search, from other random starts, agreed within 0.02 eV in 22 of 23 sampled cases, and lowered one O vacancy in a glass by 1.4 eV (23%). Both used only PET-MAD. Further starts from another learned potential lowered 5 of 50 cases by over 0.1 eV, by a median of 0.4 eV (19%) and up to 4.8, and the method says whether this case had those. No search annealed, so a lower form can still be missed, above all in a glass.", "notes": ["In the scavenging energy for a vacancy of N, the O ended 1.8 Å from that site, in a void beside it. "], "conventions": "A formation energy exchanges atoms with O₂ molecules. Edges and peaks count from the Fermi level, and the near atoms' places from the defect, with z rising through the oxide from interface 1 to 2. The barrier runs from the Fermi level to the oxide's conduction edge. The bands' shift fades towards a far electrode because the two are shorted. The barrier's shift follows that of the bands back to the nearer interface, and a positive one raises the electrode's effective work function. A peak is one in the density of Kohn–Sham states on the oxide's atoms near the defect, between −5 and +2.8 eV, and isn't a charge transition level. An orbital of both spins that lay wholly on those atoms would count as two states. The energy of moving this site's O atom elsewhere is the vacancy's formation energy plus that of the O in its new place, in a separate cell with r²SCAN's structure, so the two don't interact. A negative scavenging energy means that the electrode's interior would take it. An O that is added at the interface often takes another's site and pushes that one along it or into the oxide, so its energy depends on this model's structure.", "the_site_in_the_clean_stack_in_r²SCAN": [{"atom": "O275", "bonds_angstrom": ["Si 1.62", "Ta 1.97"], "bader_charge": -1.48}], "formation_energy_eV": {"HSE06": 6.04, "LAK": 6.13, "r²SCAN": 6.2, "PBEsol": 5.87}, "scavenging_energies_eV": {"between the electrode's inner atoms": {"HSE06": 5.33, "LAK": 3.97, "r²SCAN": 4.79, "PBEsol": 5.3}, "in a void beside a vacancy of N that the electrode already has": {"HSE06": 5.01, "LAK": 4.29, "r²SCAN": 4.68, "PBEsol": 4.74}}, "moving_its_O_to_the_nearer_interface_eV": {"HSE06": 2.67, "LAK": 2.26, "r²SCAN": 2.51, "PBEsol": 2.41}, "electron_barrier_of_the_clean_interface_eV": {"HSE06": 3.34, "LAK": 2.73, "r²SCAN": 3.01, "PBEsol": 2.63}, "shift_of_that_barrier_eV": {"HSE06": 0.26, "LAK": 0.25, "r²SCAN": 0.25, "PBEsol": 0.24}, "agreement_of_the_functionals": {"formation_energy": "the same sign in all, with a spread of 0.33 eV, or 5% of its mean size", "shift_of_the_barrier": "the same sign in all, with a spread of 0.02 eV, or 8% of its mean size"}, "relaxed_structure": {"r²SCAN": {"bonds_angstrom": {"Si195": {"O151": 1.66, "O236": 1.67, "O180": 1.69}, "Ta116": {"N111": 2.13, "N112": 2.14, "N106": 2.25, "N122": 2.32, "N82": 2.35}}, "distances_across_the_vacancy_angstrom": {"Si195–Ta116": {"now": 3.36, "clean": 3.58}}, "largest_move_of_a_host_atom_angstrom": {"within 5 Å": 0.31, "beyond": 0.15}, "near_atoms_angstrom": {"Si195": [0.47, 0.1, 1.23], "Ta116": [-0.28, -0.12, -2.03], "O151": [-0.73, 0.42, 2.33], "O180": [1.7, 1.21, 1.57], "O236": [1.13, -1.13, 2.15], "N112": [-2.39, -0.4, -1.73], "N122": [1.96, 0.44, -2.27], "N111": [0.33, -2.16, -2.13], "N106": [-0.59, 2.1, -2.22], "O192": [2.73, -1.81, -0.2], "O159": [1.71, 2.87, -0.33], "O240": [-1.7, -3.03, -0.01], "Si245": [2.71, 2.11, 0.7], "Ta123": [-1.89, -2.52, -1.94], "Ta126": [1.45, 2.64, -2.18], "Ta129": [2.6, -1.65, -2.11], "Si203": [-1.69, 1.47, 3.02], "N82": [-0.18, -0.08, -4.37]}}}, "other_minima_without_the_electronic_search": {"r²SCAN": [{"eV_higher": 1.26}]}, "electrons": {"HSE06": {"oxide_edges_nearest_the_defect_in_the_clean_stack_eV": {"valence": -4.13, "conduction": 3.34}, "those_edges_as_the_layer_of_defects_shifts_them_eV": {"valence": -4.05, "conduction": 3.42}, "peaks_that_it_adds_in_that_gap": [{"eV": -3.87, "state": "filled", "states_on_the_near_atoms": 1.7, "mostly_on": ["O236", "O151", "O180"]}, {"eV": -1.8, "state": "filled", "states_on_the_near_atoms": 1.2, "mostly_on": ["Si195", "O180"]}], "bader_electrons_gained_by_the_electrode": 0.27, "bader_charges": {"Si195": 2.06, "Ta116": 1.91}, "their_changes_from_the_clean_stack": {"Si195": -1.27, "Ta116": -0.41}, "spin_on_the_near_atoms_muB": 0.0, "shift_of_the_oxide's_bands_eV_by_distance_from_that_interface": {"4 Å": 0.08, "7 Å": 0.17, "10 Å": 0.13, "13 Å": 0.08, "16 Å": 0.02}}, "LAK": {"oxide_edges_nearest_the_defect_in_the_clean_stack_eV": {"valence": -3.49, "conduction": 2.72}, "those_edges_as_the_layer_of_defects_shifts_them_eV": {"valence": -3.42, "conduction": 2.8}, "peaks_that_it_adds_in_that_gap": [{"eV": -3.25, "state": "filled", "states_on_the_near_atoms": 1.8, "mostly_on": ["O236", "O180", "O151"]}, {"eV": -1.62, "state": "filled", "states_on_the_near_atoms": 1.2, "mostly_on": ["Si195", "O180", "O151"]}], "bader_electrons_gained_by_the_electrode": 0.26, "bader_charges": {"Si195": 2.06, "Ta116": 1.99}, "their_changes_from_the_clean_stack": {"Si195": -1.32, "Ta116": -0.4}, "spin_on_the_near_atoms_muB": 0.0, "shift_of_the_oxide's_bands_eV_by_distance_from_that_interface": {"4 Å": 0.08, "7 Å": 0.16, "10 Å": 0.12, "13 Å": 0.07, "16 Å": 0.02}}, "r²SCAN": {"oxide_edges_nearest_the_defect_in_the_clean_stack_eV": {"valence": -3.36, "conduction": 3.01}, "those_edges_as_the_layer_of_defects_shifts_them_eV": {"valence": -3.28, "conduction": 3.08}, "peaks_that_it_adds_in_that_gap": [{"eV": -3.11, "state": "filled", "states_on_the_near_atoms": 1.7, "mostly_on": ["O236", "O180", "O151"]}, {"eV": -1.48, "state": "filled", "states_on_the_near_atoms": 1.2, "mostly_on": ["Si195", "O180", "O151"]}], "bader_electrons_gained_by_the_electrode": 0.28, "bader_charges": {"Si195": 2.08, "Ta116": 1.88}, "their_changes_from_the_clean_stack": {"Si195": -1.27, "Ta116": -0.41}, "spin_on_the_near_atoms_muB": 0.0, "shift_of_the_oxide's_bands_eV_by_distance_from_that_interface": {"4 Å": 0.07, "7 Å": 0.16, "10 Å": 0.12, "13 Å": 0.07, "16 Å": 0.02}}, "PBEsol": {"oxide_edges_nearest_the_defect_in_the_clean_stack_eV": {"valence": -3.0, "conduction": 2.63}, "those_edges_as_the_layer_of_defects_shifts_them_eV": {"valence": -2.93, "conduction": 2.7}, "peaks_that_it_adds_in_that_gap": [{"eV": -2.76, "state": "filled", "states_on_the_near_atoms": 1.4, "mostly_on": ["O236", "O151", "O180"]}, {"eV": -1.31, "state": "filled", "states_on_the_near_atoms": 1.1, "mostly_on": ["Si195", "O180", "O151"]}], "bader_electrons_gained_by_the_electrode": 0.28, "bader_charges": {"Si195": 2.05, "Ta116": 1.76}, "their_changes_from_the_clean_stack": {"Si195": -1.21, "Ta116": -0.41}, "spin_on_the_near_atoms_muB": 0.0, "shift_of_the_oxide's_bands_eV_by_distance_from_that_interface": {"4 Å": 0.07, "7 Å": 0.16, "10 Å": 0.12, "13 Å": 0.07, "16 Å": 0.02}}}, "run_times": ["search of the defect's forms with the learned potential PET-MAD, 5 runs (280 to 282 atoms): 229 to 594 s each on 16 vCPUs (AMD EPYC).", "relaxation with r²SCAN, 26 runs (280 to 282 atoms): 135 to 1,531 s each on 16 vCPUs (AMD EPYC, Intel Xeon).", "single point with r²SCAN, 12 runs (280 to 282 atoms): 289 to 1,458 s each on 32 vCPUs (AMD EPYC).", "relaxations with a learned potential, and not DFT, 5 runs (280 to 282 atoms): 11 to 16 s each on one shared H100.", "single point with HSE06, 5 runs (280 to 282 atoms): 191 to 238 s each on one H200.", "single point with LAK, 6 runs (280 to 282 atoms): 858 to 1,720 s each on 32 vCPUs (AMD EPYC, Intel Xeon).", "single point with PBEsol, 6 runs (280 to 282 atoms): 390 to 928 s each on 32 vCPUs (AMD EPYC).", "survey of an interstitial's places with the learned potential PET-MAD, 2 runs (282 atoms): 167 to 201 s each on 16 vCPUs (AMD EPYC).", "single point with HSE06 (281 atoms): 249 s on one H100."]}